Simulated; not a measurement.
{"property": "formation energy and charge levels of a defect in a 2D semiconductor or insulator", "host": "monolayer ZrSe₂ (1T)", "formula": "ZrSe2", "defect": "the atoms of CH on a site of Se", "symbol": "CH_Se", "series": ["Groups on a site of Se, in monolayer ZrSe₂, with what is put in changing", "Monolayers with CH on the site of an anion, with the host changing"], "method": "Plane-wave PAW DFT in our DFT code, on a free-standing monolayer that repeats only in its plane, with no symmetry and no vibrations. r²SCAN+rVV10 made 77 rough relaxations in a cell of 36 sites at one k-point, from different sites, remade bonds, random moves and net spins, and from the lowest neutral shapes among 120 relaxations in the learned potential PET-MAD and in another. r²SCAN+rVV10 relaxed the lowest few at each charge in the main cell of 108 sites at Γ, and HSE06, which has no dispersion here, relaxed the lowest few of those, and each charge's shape at the next. r²SCAN+rVV10 also tried HSE06's lowest. rev-vdW-DF2 relaxed only r²SCAN+rVV10's lowest, or failing that HSE06's. Each of these three functionals has its own lattice, which is held. Forces were brought under 0.025 eV/Å. The charges from −2 to +2 were tried. The screened hybrid is a single point on HSE06's structure. It is r²SCAN with a share of exact exchange that follows the sheet's calculated screening, from 7% at short range to 100% at long range. Spin–orbit coupling is only in the values that name it, which are single points with any moment along the normal. Each listed charge's lowest state in the main cell was tested by our DFT code's search for lower electronic states. A charged cell is corrected to a lone defect by our own form of the dielectric-slab correction (after Komsa and others, Phys. Rev. X 4, 031044), with r²SCAN+rVV10's static polarisabilities and the far atoms' potentials.", "lab_check_and_known_error": "This kind missed its lab check for levels, sites and ionisation energies, and passed it for the type of doping. The levels were measured by tunnelling in Mo and W dichalcogenides on substrates, while these sheets are free, and are themselves uncertain by 0.1 to 0.35 eV. With spin–orbit shifts added, HSE06's one-electron levels missed 21 measured depths by 0.30 eV on average (14% of the gap, against a mark of 10%), mostly by being shallower, and ordered 87% of clearly different pairs rightly. Its charge transition levels missed 12 by 0.29 eV (15%), the screened hybrid's by 0.27 (14%), and both ordered only 55% rightly. HSE06 had the measured type of doping in 24 of 26 cases, and the site, shape or spin in 10 of 14, some of them measured on thicker crystals, and two hosts' ionisation energies missed by 3% on average. Before doubtful measurements were set aside those were 25 of 29, 10 of 15 and, for three hosts, 6%. No formation energy was checked against a measurement. In r²SCAN+rVV10, and mostly in Mo and W dichalcogenides, a cell about twice as large moved formation energies and levels by 0.02 eV on average (under 1% of the mean energy or gap), though a shallow carrier's can move by 0.2. In that functional VASP repeated 49 formation energies to 0.02 eV on average (0.7% of their mean size), and 99 levels to under 0.01 eV (0.3% of the gap). In 59 cases from across this kind, a search with three times the starts found an HSE06 state that was over 0.1 eV lower (4% of a typical gap) at 10 of 195 charges, by up to 0.85 eV, though at none in a Mo or W dichalcogenide.", "definitions": "A defect counts as named while its guests stay near their sites and no other atom leaves its own by most of a bond. Other defects of the same atoms, such as swaps, weren't searched in full. Charge transition levels are thermodynamic, between the lowest shapes and spins found at each charge, and include the weakly screened energy of charging a sheet in vacuum. Of the band gaps, only the screened hybrid's and G₀W₀'s have that energy too, so a level just beyond another method's edge (a negative depth) can be inside a free sheet's gap. The screened hybrid's depths can be a few tenths of an eV too large, as its gap is mostly wider than G₀W₀'s and lacks spin–orbit coupling. A substrate or a dielectric would narrow the gap, and make donors and acceptors shallower. A carrier spreads over the cell if its mean weight on the outer half of the atoms is over 60% of that on all. A charge that is only such a carrier isn't counted, and a method that doesn't hold a charge has no value for its levels. A defect that is positive at mid-gap acts as a donor, and one that is negative as an acceptor, while a neutral one may still be a deep trap. There two charges are given where a level lies within 0.1 eV, and a neutral defect's spread carrier counts as given up. The screening length is 2π times the in-plane polarisability. One-electron levels are Kohn–Sham eigenvalues above that method's valence band, aligned by the far atoms with no charge correction. They're among the ten bands on either side of the last filled one, less those that spread over the cell. Without spin or spin–orbit coupling each holds two electrons. HSE06's solid reservoirs have r²SCAN+rVV10's cells, which are scaled to its own minimum unless they hold layers, chains or molecules. In a limit that is rich in one of the host's elements, the monolayer sets the other's, and no further compound is considered. A method in which the monolayer is unstable against its elements has no such limits. Heights count from the bent sheet, and nearest atoms are in Å from the defect's middle, with z along the normal. Moments are Hirshfeld's. A small v is a vacancy.", "notes": ["At the charge +2, r²SCAN+rVV10 didn't hold a further hole at the defect.", "At the charge -2, r²SCAN+rVV10 didn't hold a further electron at the defect."], "host_values": {"lattice_constants_Å": {"HSE06": [3.792], "r²SCAN+rVV10": [3.793], "rev-vdW-DF2": [3.777]}, "bonds_in_HSE06_Å": {"Zr–Se": [2.69]}, "band_gap_eV": {"HSE06": 1.21, "screened hybrid": 1.82, "r²SCAN+rVV10": 0.84, "rev-vdW-DF2": 0.46, "r²SCAN+rVV10 with spin–orbit coupling": 0.69, "G₀W₀ from r²SCAN, on HSE06's structure": 1.74}, "valence_band_from_the_vacuum_eV": {"HSE06": -6.18, "screened hybrid": -6.5, "r²SCAN+rVV10": -5.99, "rev-vdW-DF2": -5.76, "r²SCAN+rVV10 with spin–orbit coupling": -5.83}, "static_screening_length_in_r²SCAN+rVV10_Å": 169.1, "carriers_trapped_by_the_perfect_sheet": {"about": "In the same cells and methods, the sheet with no defect was searched for a pair of holes or of electrons that traps itself, from joined atoms and broken bonds, and in HSE06 for a single carrier, from a few distortions. A positive depth means that they are lower trapped than in the band, and a negative one that the state is metastable. No barrier to trapping was calculated, and none of this was checked against a measurement.", "states": [{"carriers": "two holes", "structure_in_HSE06": "Of the host's atoms, these have drawn together: Se–Se from 3.79 to 2.39 Å. Of the host's atoms, these have drawn apart: Se–Zr from 2.69 to 3.69 Å (×2). The sheet bends by 0.3 Å across the cell.", "transition": "(+2/0)", "above_the_valence_band_eV": {"HSE06": -0.48, "screened hybrid": -0.25, "r²SCAN+rVV10": -0.73}}]}, "formation_energy_eV_per_formula_unit": {"HSE06": -4.71, "r²SCAN+rVV10": -4.49, "rev-vdW-DF2": -3.9}}, "formation_energy_when_neutral_eV": {"caution": "Some of these results are doubtful; see the notes after them.", "from graphite, H₂ gas and solid Se (P3_121)": {"HSE06": 3.3, "r²SCAN+rVV10": 3.04, "rev-vdW-DF2": 2.64}, "on the two limits": "They are lower bounds, since a guest's own compounds with the host's elements may form first, which can raise them by several eV.", "Zr-rich, with C from graphite and H from H₂ gas": {"HSE06": 0.95, "r²SCAN+rVV10": 0.79, "rev-vdW-DF2": 0.69}, "Se-rich, with C from graphite and H from H₂ gas": {"HSE06": 3.3, "r²SCAN+rVV10": 3.04, "rev-vdW-DF2": 2.64}, "notes_on_the_results": {"caution": ["A carrier spreads over the cell, so this value depends on the cell's size. In r²SCAN+rVV10 it moves by +0.26 eV from Γ to the zone's boundary."]}}, "charge_with_the_Fermi_level_at_mid_gap": {"HSE06": "-1", "screened hybrid": "-1", "r²SCAN+rVV10": "-1", "rev-vdW-DF2": "-1"}, "charges_stable_within_the_gap": {"HSE06": [1, -1], "screened hybrid": [1, 0, -1]}, "charge_transition_levels": [{"transition": "(+1/0)", "caution": "Some of these results are doubtful; see the notes after them.", "from_the_vacuum_eV": {"HSE06": -5.85, "screened hybrid": -6.05, "r²SCAN+rVV10": -6.19, "rev-vdW-DF2": -6.28, "r²SCAN+rVV10 with spin–orbit coupling": -6.33}, "above_the_valence_band_eV": {"HSE06": 0.33, "screened hybrid": 0.44, "r²SCAN+rVV10": -0.2, "rev-vdW-DF2": -0.52, "r²SCAN+rVV10 with spin–orbit coupling": -0.49}, "below_the_conduction_band_eV": {"HSE06": 0.88, "screened hybrid": 1.38, "r²SCAN+rVV10": 1.04, "rev-vdW-DF2": 0.98, "r²SCAN+rVV10 with spin–orbit coupling": 1.18}, "notes_on_the_results": {"caution": ["A carrier spreads over the cell at one of the two charges, so this value depends on the cell's size. In r²SCAN+rVV10 it moves by +0.13 eV from Γ to the zone's boundary. In HSE06 the charge 0 is never the lowest (negative U)."]}}, {"transition": "(0/-1)", "caution": "Some of these results are doubtful; see the notes after them.", "from_the_vacuum_eV": {"HSE06": -6.0, "screened hybrid": -6.0, "r²SCAN+rVV10": -5.84, "rev-vdW-DF2": -5.61, "r²SCAN+rVV10 with spin–orbit coupling": -5.69}, "above_the_valence_band_eV": {"HSE06": 0.18, "screened hybrid": 0.49, "r²SCAN+rVV10": 0.15, "rev-vdW-DF2": 0.15, "r²SCAN+rVV10 with spin–orbit coupling": 0.14}, "below_the_conduction_band_eV": {"HSE06": 1.03, "screened hybrid": 1.33, "r²SCAN+rVV10": 0.69, "rev-vdW-DF2": 0.31, "r²SCAN+rVV10 with spin–orbit coupling": 0.54}, "notes_on_the_results": {"caution": ["A carrier spreads over the cell, so this is a shallow, band-like level whose depth is mostly set by the cell's size, above all in the screened hybrid. In r²SCAN+rVV10 it moves by -0.22 eV from Γ to the zone's boundary. In HSE06 the charge 0 is never the lowest (negative U)."]}}, {"transition": "(+1/-1)", "from_the_vacuum_eV": {"HSE06": -5.93, "screened hybrid": -6.03, "r²SCAN+rVV10": -6.01, "rev-vdW-DF2": -5.95, "r²SCAN+rVV10 with spin–orbit coupling": -6.01}, "above_the_valence_band_eV": {"HSE06": 0.25, "screened hybrid": 0.47, "r²SCAN+rVV10": -0.02, "rev-vdW-DF2": -0.19, "r²SCAN+rVV10 with spin–orbit coupling": -0.17}, "below_the_conduction_band_eV": {"HSE06": 0.95, "screened hybrid": 1.35, "r²SCAN+rVV10": 0.86, "rev-vdW-DF2": 0.64, "r²SCAN+rVV10 with spin–orbit coupling": 0.86}}], "agreement_of_the_methods": "HSE06, r²SCAN+rVV10 and rev-vdW-DF2 agree on the sign of the formation energy from the elements, and span 0.66 eV, or 20% of the largest. HSE06, screened hybrid, r²SCAN+rVV10 and rev-vdW-DF2 agree on its charge at mid-gap. From the vacuum, the 4 functionals' (+1/0) levels span 0.43 eV, or 36% of HSE06's gap. From the vacuum, the 4 functionals' (0/-1) levels span 0.39 eV, or 32% of HSE06's gap. From the vacuum, the 4 functionals' (+1/-1) levels span 0.10 eV, or 8% of HSE06's gap.", "states": [{"charge": 1, "method": "HSE06", "net_spin_μB": 0, "structure": "One C lies 1.34 Å inwards and 0.46 Å sideways from a site of Se, with 1 H at 1.11 Å, 1 Se at 2.04 Å and 3 Zr at 2.31 (×2) and 2.39 Å. One H lies 0.38 Å inwards and 0.99 Å sideways from a site of Se, with 1 C at 1.11 Å. The sheet bends by 0.2 Å across the cell.", "Bader_charges_e": ["C -1.19", "H +0.04"], "one_electron_levels_in_the_gap_eV": {"HSE06": [], "r²SCAN+rVV10 with spin–orbit coupling": []}, "charge_correction_eV": 0.41, "nearest_atoms": ["C -0.23 0.13 0.16", "H 0.23 -0.13 1.14", "Se 1.00 -0.57 -1.30", "Zr -0.87 -2.07 -0.09", "Zr 1.36 1.79 -0.09", "Zr -2.26 1.30 -0.29", "Se 1.11 -2.90 1.57", "Se 3.07 0.49 1.57", "Se -0.53 2.74 -1.78", "Se -2.63 -0.91 -1.78", "Zr 3.18 -1.83 0.20", "Se -2.42 3.48 1.36", "Se -4.22 0.36 1.36", "Se 1.24 3.76 1.55", "Se -2.64 -2.96 1.55"]}, {"charge": 0, "method": "HSE06", "net_spin_μB": 1, "structure": "One C lies 0.69 Å inwards from a site of Se, with 1 H at 1.11 Å and 3 Zr at 2.17 Å. One H lies 0.42 Å outwards from a site of Se, with 1 C at 1.11 Å.", "Bader_charges_e": ["C -1.50", "H +0.08"], "holes_spread_over_the_cell": 1, "one_electron_levels_in_the_gap_eV": {"HSE06": [], "r²SCAN+rVV10 with spin–orbit coupling": []}, "nearest_atoms": ["C 0.00 -0.01 0.84", "H 0.00 0.01 1.94", "Zr 0.00 -2.01 0.00", "Zr -1.73 1.00 0.00", "Zr 1.74 1.00 0.01", "Se 1.94 -1.13 -1.66", "Se -1.94 -1.12 -1.66", "Se 0.00 2.23 -1.66", "Se -1.88 -3.26 1.53", "Se -3.76 0.00 1.53", "Se 1.88 3.25 1.54", "Se 3.76 -0.01 1.53", "Se -1.88 3.25 1.53", "Se 1.88 -3.27 1.53"], "next_states_found": [{"higher_by_eV": {"HSE06": 0.7}, "net_spin_μB": 1, "structure": "One C lies 1.35 Å inwards and 0.47 Å sideways from a site of Se, with 1 H at 1.11 Å, 1 Se at 2.03 Å and 3 Zr at 2.31 (×2) and 2.39 Å. One H lies 0.39 Å inwards and 1.00 Å sideways from a site of Se, with 1 C at 1.11 Å."}]}, {"charge": -1, "method": "HSE06", "net_spin_μB": 0, "structure": "One C lies 0.70 Å inwards from a site of Se, with 1 H at 1.11 Å and 3 Zr at 2.17 Å. One H lies 0.41 Å outwards from a site of Se, with 1 C at 1.11 Å.", "Bader_charges_e": ["C -1.50", "H +0.07"], "one_electron_levels_in_the_gap_eV": {"HSE06": [], "r²SCAN+rVV10 with spin–orbit coupling": []}, "charge_correction_eV": 0.4, "nearest_atoms": ["C 0.00 -0.01 0.82", "H 0.00 0.01 1.92", "Zr 0.00 -2.01 -0.01", "Zr 1.73 0.99 -0.01", "Zr -1.74 0.99 -0.01", "Se -1.95 -1.13 -1.67", "Se 1.94 -1.13 -1.67", "Se 0.00 2.23 -1.67", "Se 1.87 -3.26 1.52", "Se 3.75 -0.01 1.52", "Se -1.88 -3.26 1.52", "Se -3.76 -0.01 1.52", "Se -1.88 3.24 1.52", "Se 1.88 3.24 1.52"]}], "lowest_neutral_shapes_of_the_search": [{"method": "r²SCAN+rVV10, roughly, in the small cell", "above_the_lowest_eV": 0.0, "net_spin_μB": 1, "structure": "One C lies 0.71 Å inwards from a site of Se, with 1 H at 1.11 Å and 3 Zr at 2.18 and 2.25 (×2) Å. One H lies 0.37 Å outwards and 0.24 Å sideways from a site of Se, with 1 C at 1.11 Å."}, {"method": "r²SCAN+rVV10, roughly, in the small cell", "above_the_lowest_eV": 0.7, "net_spin_μB": 1, "structure": "One C lies 1.33 Å inwards and 0.47 Å sideways from a site of Se, with 1 H at 1.11 Å, 1 Se at 2.06 Å and 3 Zr at 2.30, 2.32 and 2.38 Å. One H lies 0.38 Å inwards and 1.02 Å sideways from a site of Se, with 1 C at 1.11 Å."}, {"method": "r²SCAN+rVV10, roughly, in the small cell", "above_the_lowest_eV": 1.23, "net_spin_μB": 1, "structure": "One C lies 0.83 Å inwards from a site of Se, with 1 H at 1.17 Å and 3 Zr at 2.17 Å. One H lies 2.00 Å inwards from a site of Se, with 1 C at 1.17 Å and 3 Zr at 2.11 Å."}], "run_times": ["r²SCAN+rVV10 single point in our DFT code (36 atoms): 15 s on 4 vCPUs (AMD EPYC).", "r²SCAN+rVV10 rough relaxations of the search, up to eight in turn, in our DFT code, 14 runs (37 atoms): 61 to 1,058 s each on 4 vCPUs (AMD EPYC 9755).", "relaxations with a learned potential, and not DFT (37 atoms): 16 s on one shared H100.", "relaxations with the learned potential PET-MAD, and not DFT (37 atoms): 126 s on 16 vCPUs (AMD EPYC).", "r²SCAN+rVV10 single point in our DFT code, 5 runs (108 to 109 atoms): 99 to 252 s each on 16 vCPUs (AMD EPYC, AMD EPYC 9755, Intel Xeon 6975P-C).", "r²SCAN+rVV10 relaxation in our DFT code, 7 runs (109 atoms): 225 to 739 s each on 16 vCPUs (AMD EPYC 9755, Intel Xeon 6975P-C).", "HSE06 single point in our DFT code (108 atoms): 17 s on one H200.", "HSE06 relaxation in our DFT code, 7 runs (109 atoms): 18 to 40 s each on one H100.", "HSE06 search for a lower electronic state in our DFT code, 3 runs (109 atoms): 77 to 118 s each on one H100.", "r²SCAN+rVV10 search for a lower electronic state in our DFT code, in which at least one calculation stopped for want of memory, 2 runs (109 atoms): 486 to 612 s each on 16 vCPUs (AMD EPYC 9755, Intel Xeon 6975P-C).", "r²SCAN+rVV10 search for a lower electronic state in our DFT code, 2 runs (109 atoms): 20 to 21 s each on one H100.", "screened hybrid single point in our DFT code (108 atoms): 40 s on one H200.", "screened hybrid single point with a search for a lower electronic state in our DFT code, 3 runs (109 atoms): 77 to 260 s each on one H100.", "rev-vdW-DF2 single point in our DFT code (108 atoms): 76 s on 16 vCPUs (AMD EPYC).", "rev-vdW-DF2 relaxation with a search for a lower electronic state in our DFT code, 3 runs (109 atoms): 229 to 445 s each on 16 vCPUs (AMD EPYC 9755, Intel Xeon 6975P-C).", "r²SCAN+rVV10 spin–orbit single point in our DFT code (108 atoms): 14 s on one H200.", "r²SCAN+rVV10 spin–orbit single point with a search for a lower electronic state in our DFT code, 3 runs (109 atoms): 31 to 69 s each on one H100.", "r²SCAN+rVV10 search for a lower electronic state in our DFT code (109 atoms): 776 s on 16 vCPUs (Intel Xeon 6975P-C)."]}